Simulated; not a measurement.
{"formula": "BaAgSF", "space_group": "P4/nmm", "property": "electronic permittivity and Born charges", "method": {"name": "HSE06 perturbation theory, with the ions held, on the structure from r²SCAN", "program": "dft", "known_error": "In our tests of HSE06 on 19 crystals without moments, the electronic permittivity was typically 2% from the measured one, and at worst 35% too low."}, "notes": ["The indices and the reflectance, at normal incidence, hold well below the gap and above the vibrations, and the polarisability is by Clausius and Mossotti's relation. A single permittivity is a mean over directions, and the single index and the reflectance follow from the mean electronic permittivity. The principal indices are listed lowest first, and the birefringence is their spread.", "Tensors have x along a and y in the plane of a and b, and a Born tensor is that of the atom at its site's listed position, with a row for each direction of the field.", "The structure's stability wasn't tested in HSE06.", "The remaining notes are on the crystal's structure and ground state.", "r²SCAN puts Cu's and Ag's filled d levels too high, so such a compound's gap is typically 0.6 to 1.1 eV too narrow, and can close."], "values": {"electronic_permittivity": 4.51, "refractive_index": 2.12, "principal_refractive_indices": [1.974, 2.194, 2.194], "birefringence": 0.22, "reflectance_below_the_gap": 0.129, "electronic_polarisability_Å3_per_formula_unit": 10.9, "electronic_permittivity_tensor": [[4.82, 0, 0], [0, 4.82, 0], [0, 0, 3.9]], "born_charges_e": [{"site": "Ag", "mean": 0.99, "tensor": [[1.21, 0, 0], [0, 1.21, 0], [0, 0, 0.55]]}, {"site": "Ba", "mean": 2.95, "tensor": [[2.77, 0, 0], [0, 2.77, 0], [0, 0, 3.31]]}, {"site": "S", "mean": -2.26, "tensor": [[-2.58, 0, 0], [0, -2.58, 0], [0, 0, -1.62]]}, {"site": "F", "mean": -1.68, "tensor": [[-1.39, 0, 0], [0, -1.39, 0], [0, 0, -2.24]]}]}, "structure": {"origin_choice": 2, "cell": {"a": 4.245, "c": 9.367}, "sites": [["Ag", "2a", 0.75, 0.25, 0], ["Ba", "2c", 0.25, 0.25, 0.3339], ["S", "2c", 0.25, 0.25, 0.8238], ["F", "2b", 0.75, 0.25, 0.5]], "relaxed_in": "r²SCAN", "starting_structure": "a calculated one from the Materials Project"}, "ground_state": {"method": "r²SCAN", "program": "dft", "energy_above_hull_meV_per_atom": 0, "magnetic_order": "none"}, "run_times": {"this_property": ["HSE06 single point (8 atoms, 32 k-points): 9 s on 16 vCPUs (AMD EPYC).", "HSE06 DFPT permittivity and Born charges with their ground state (8 atoms, 32 k-points, 128-point k-mesh for the field's response in a reduced basis, 18-point k-mesh for the exact exchange in that response): 12 min on 16 vCPUs (Intel Xeon).", "Together these used 3.3 vCPU-hours."]}}